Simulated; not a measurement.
{"formula": "YZrRh", "space_group": "P-62m", "property": "optical response and colour of a metal", "method": {"name": "r²SCAN", "program": "dft", "known_error": "In our tests on 21 metals, its reflectance near 633 nm missed the measured one by 4 percentage points in the median, but by 19 to 28 in copper, TiN and AuAl₂, and in an earlier test by 38 in VN."}, "notes": ["The spectrum is that of independent particles, without local fields or spin–orbit coupling. The free electrons' damping isn't calculated, but taken as 0.1 eV. The transitions between bands are smeared by 0.1 eV, and their lifetimes, which would smooth peaks and dips, are left out.", "A reflectance is a flat surface's at normal incidence, and the colour is that of its mirror reflection in daylight. They and ε are means over polarisations. The film is free-standing and has that mean ε, and the sunlight is AM1.5G. The sphere is far smaller than the wavelength, and a value for a range is a mean over photon energy. The dip is the lowest clear local minimum from 390 to 750 nm, and its place is only rough.", "The lowest plasmon is taken as the first energy at which ε₁ rises through zero with an ε₂ under 2, or under 5 if that zero is sharp. The strongest peak of energy loss can lie far higher. Over 8 eV ε₁ often grazes zero, so the plasmon can be many eV wide, and another zero could have counted. Its energy hasn't been tested against measurement."], "caution": "The crystal's structure or ground state is in some doubt; see the notes after the results.", "values": {"unscreened_plasma_energy_of_free_electrons_eV": 3.15, "least_unscreened_plasma_energy_over_polarisations_eV": 2.71, "polarisation_of_plasmon_and_onset": "along c", "lowest_plasmon_eV": 8.45, "interband_onset_eV": null, "reflectance_percent": {"450 nm": 47, "550 nm": 41, "633 nm": 47, "650 nm": 48}, "permittivity_at_633_nm": {"ε1": -0.12, "ε2": 14}, "dip_in_reflectance": {"wavelength_nm": 550, "reflectance_percent": 41}, "interband_ε2": {"0.5 eV": 51, "0.75 eV": 28, "1 eV": 29, "1.25 eV": 26, "1.5 eV": 26, "2 eV": 14, "3 eV": 15, "5 eV": 7.9}, "plasmonic_quality_−ε1/ε2_at_633_nm": 0.01, "colour_CIELAB": {"L*": 71, "a*": 4, "b*": -4, "C*": 6}, "sunlight_absorbed_by_an_opaque_piece_percent": 47, "daylight_through_a_10_nm_film_percent": 33, "width_of_hyperbolic_range_eV": 0.0, "absorption_of_a_small_sphere_in_water_um2_per_um3": {"400 to 700 nm": 14, "700 to 1350 nm": 6.3}, "mean_interband_ε2_from_800_to_2500_nm": 29}, "structure": {"cell": {"a": 6.979, "c": 4.747}, "sites": [["Y", "3f", 0.4121, 0, 0], ["Zr", "3g", 0.7406, 0, 0.5], ["Rh", "1a", 0, 0, 0], ["Rh", "2d", "1/3", "2/3", 0.5]], "relaxed_in": "r²SCAN", "starting_structure": "a calculated one from the Alexandria database"}, "ground_state": {"method": "r²SCAN", "program": "dft", "energy_above_hull_meV_per_atom": 59, "magnetic_order": "none"}, "notes_on_the_results": {"notes": ["The free electrons' plasma energy is 3.15 eV (2.7 across c and 3.9 along c). The plasmon is given for light polarised along c, where the crystal conducts best. That polarisation's ε₁ first rises through zero at 1.18 eV, but with an ε₂ of 18 that is too damped to count as a plasmon. The lowest zero that is sharp, or has little loss, is the plasmon at 8.45 eV.", "Up to 8 eV, the mean ε₂ of the transitions between bands has a local peak of 17 at 3.8 eV. For light polarised along c, the ε₂ of the transitions between bands is already over 1 at 0.3 eV, the lowest energy that is looked at, so no onset is given. A clear window, in which it stays under 1 just above the plasmon, is looked for only where the plasmon lies under 5 eV.", "At 633 nm, by axis, ε is −1.1 + 18i across c and 1.9 + 7.7i along c. Depending on the polarisation, it reflects 53% across c and 34% along c, a contrast of 19 points.", "The absorption of a small sphere of it in water has no strong, clear peak between 0.5 and 5 eV, but rises to 67 μm² per μm³ by 5 eV. The sphere's plasmon needs ε₁ near −3.5 and a small ε₂.", "From 0.84 eV to 1.17 eV, ε₁ is negative for one polarisation and positive for another, and that is the widest of several such stretches. But to count as hyperbolic it has to be larger in size than ε₂ in both, and no such range is 0.05 eV wide. Within that stretch it comes nearest at 0.92 eV, where ε is 3.5 + 35i across c and −7.4 + 16i along c.", "The remaining notes are on the crystal's structure and ground state.", "The crystal lies 59 meV per atom above another structure of this formula, one built by analogy with a form of YRhGe, in space group Pnma."]}, "run_times": {"this_property": ["r²SCAN single point with independent-particle optics (9 atoms, 441 k-points, 164 bands, k·p interpolation between the k-points): 2.7 min on 4 vCPUs (Intel Xeon)."]}}